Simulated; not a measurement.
{"formula": "Fe6AlGe", "space_group": "P4/mmm", "property": "magnetic ground state among collinear orders", "method": {"name": "r²SCAN", "program": "dft", "known_error": "On metals of V to Ni other than oxides and halides in our tests, it told rightly whether a magnet has a net moment or is an antiferromagnet in 82 of 96, made strong magnets' net moments 14% too large on average, and gave moments to 13 of 22 that have no magnetic order. Its competing phases and elements may have used one too. Put on one zero, their energies agreed within 0.13 meV per atom in nine of ten, but about one magnetic run in fifty ended in another state."}, "notes": ["The moments are spins alone, and a site's is that within a sphere whose radius is about 0.4 of its atom's shortest bond.", "A label such as Fe1 counts that element's sites, in the structure's order.", "Moments that are too large can reverse the polarisation's sign, as they do in iron.", "r²SCAN puts the magnetic metals Cr, Fe and Co too low in energy beside many of their compounds, so one that has been made can seem unstable, most of all where that element is among its competing phases.", "In our tests r²SCAN made most magnetic metals' net moments too large, a few by over half. A weak moment can be several times too large, and even a large one may not be real."], "caution": "Some of these results are doubtful; see the notes after them.", "structure": {"cell": {"a": 3.858, "c": 6.522}, "sites": [["Fe", "1a", 0, 0, 0], ["Fe", "1d", 0.5, 0.5, 0.5], ["Fe", "4i", 0, 0.5, 0.2494], ["Al", "1b", 0, 0, 0.5], ["Ge", "1c", 0.5, 0.5, 0]], "relaxed_in": "r²SCAN", "starting_structure": "a calculated one from the Open Quantum Materials Database"}, "values": {"magnetic_order": "ferromagnetic", "kind_of_order_is_decided_in_this_method": true, "net_moment_μB_per_formula_unit": 15.0, "magnetisation_T": 1.8, "site_moments_μB": {"Fe1": 2.7, "Fe2": 2.65, "Fe3": 2.62, "Al": -0.12, "Ge": -0.08}, "spin_polarisation_at_fermi_level_percent": -34, "list_of_orders": [{"order": "parallel spins", "energy_meV_per_magnetic_atom": 0}, {"order": "spins opposed in half of the Fe1–Fe3 pairs at 2.52 Å, none of the Fe2–Fe3 pairs at 2.52 Å and none of the Fe3–Fe3 pairs at 2.73 Å", "energy_meV_per_magnetic_atom": 64}, {"order": "spins opposed in none of the Fe1–Fe3 pairs at 2.52 Å, half of the Fe2–Fe3 pairs at 2.52 Å and none of the Fe3–Fe3 pairs at 2.73 Å", "energy_meV_per_magnetic_atom": 82}, {"order": "spins opposed in all of the Fe1–Fe3 pairs at 2.52 Å, none of the Fe2–Fe3 pairs at 2.52 Å and none of the Fe3–Fe3 pairs at 2.73 Å", "energy_meV_per_magnetic_atom": 208}]}, "ground_state": {"method": "r²SCAN", "program": "dft", "energy_above_hull_meV_per_atom": 32}, "notes_on_the_results": {"notes": ["By their coarse meshes of k-points, the list's energies can be several meV off.", "The polarisation is averaged over about 0.1 eV, and is negative since it favours the minority spin.", "Another structure of this formula, one built by analogy with a form of Ni₆AlGe, in space group P4/mmm too but with its atoms arranged differently, lies 27 meV per atom below the crystal.", "This is the lowest state found from 23 collinear starts. The list's distances and energies, per Fe, are from rougher runs with fewer k-points, on the structure relaxed from parallel spins. With the two compared states relaxed and with the full k-points, the best other state lies 47 meV per Fe higher. The best other state turns over less often than the simplest orders do, as with two layers up and two down. Against parallel spins, the lowest of the simplest lies at +190 meV per Fe in the rougher runs. The list leaves out further states, from +89 up."]}}